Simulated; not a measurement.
{"formula": "NdCuAl3", "space_group": "I4mm", "property": "optical response and colour of a metal", "method": {"name": "r²SCAN", "program": "our DFT code", "known_error": "In our tests on 21 metals, its reflectance near 633 nm missed the measured one by 4 percentage points in the median, but by 19 to 28 in copper, TiN and AuAl₂, and in an earlier test by 38 in VN."}, "notes": ["The spectrum is that of independent particles, without local fields or spin–orbit coupling. The free electrons' damping isn't calculated, but taken as 0.1 eV. The transitions between bands are smeared by 0.1 eV, and their lifetimes, which would smooth peaks and dips, are left out.", "A reflectance is a flat surface's at normal incidence, and the colour is that of its mirror reflection in daylight. They and ε are means over polarisations. The film is free-standing and has that mean ε, and the sunlight is AM1.5G. The sphere is far smaller than the wavelength, and a value for a range is a mean over photon energy.", "r²SCAN puts the filled d bands of Cu too high, so any transitions from them begin too low, in a true metal by some tenths of an eV. The 4f electrons of Nd are held in the core, so every transition from or to them is missing.", "The lowest plasmon is taken as the first energy at which ε₁ rises through zero with an ε₂ under 2, or under 5 if that zero is sharp. The strongest peak of energy loss can lie far higher. Over 8 eV ε₁ often grazes zero, so the plasmon can be many eV wide, and another zero could have counted. Its energy hasn't been tested against measurement.", "The remaining notes are on the crystal's structure and ground state.", "Nd is calculated as trivalent, with its 4f electrons held in the core, so their moment and levels are left out. Its PAW file is pslibrary's, regenerated with an added f projector that was set by agreement with VASP."], "structure": {"cell": {"a": 4.222, "c": 10.583}, "sites": [["Nd", "2a", 0, 0, 0], ["Cu", "2a", 0, 0, 0.3672], ["Al", "2a", 0, 0, 0.5921], ["Al", "4b", 0, 0.5, 0.2508]], "relaxed_in": "r²SCAN", "starting_structure": "a calculated one from the Materials Project"}, "values": {"unscreened_plasma_energy_of_free_electrons_eV": 4.6, "least_unscreened_plasma_energy_over_polarisations_eV": 4.04, "polarisation_of_plasmon_and_onset": "across c", "lowest_plasmon_eV": 14.01, "interband_onset_eV": null, "reflectance_percent": {"450 nm": 58, "550 nm": 58, "633 nm": 57, "650 nm": 57}, "permittivity_at_633_nm": {"ε1": 2.3, "ε2": 27}, "interband_ε2": {"0.5 eV": 41, "0.75 eV": 35, "1 eV": 30, "1.25 eV": 34, "1.5 eV": 29, "2 eV": 27, "3 eV": 16, "5 eV": 7.4}, "colour_CIELAB": {"L*": 80, "a*": 0, "b*": 0, "C*": 0}, "sunlight_absorbed_by_an_opaque_piece_percent": 40, "daylight_through_a_10_nm_film_percent": 17, "width_of_hyperbolic_range_eV": 0.0, "absorption_of_a_small_sphere_in_water_um2_per_um3": {"400 to 700 nm": 12, "700 to 1350 nm": 4.6}, "mean_interband_ε2_from_800_to_2500_nm": 34}, "ground_state": {"method": "r²SCAN", "program": "our DFT code", "energy_above_hull_meV_per_atom": 0, "magnetic_order_without_4f_moments": "none"}, "notes_on_the_results": {"notes": ["The free electrons' plasma energy is 4.60 eV (4.9 across c and 4.0 along c). The plasmon is given for light polarised across c, where the crystal conducts best. That polarisation's ε₁ first rises through zero at 0.95 eV, but with an ε₂ of 26 that is too damped to count as a plasmon. The lowest zero that is sharp, or has little loss, is the plasmon at 14.01 eV.", "Up to 8 eV, the mean ε₂ of the transitions between bands has a local peak of 47 at 0.6 eV. For light polarised across c, the ε₂ of the transitions between bands is already over 1 at 0.3 eV, the lowest energy that is looked at, so no onset is given. A clear window, in which it stays under 1 just above the plasmon, is looked for only where the plasmon lies under 5 eV.", "At 633 nm, by axis, ε is 3.9 + 30i across c and −0.70 + 21i along c. Depending on the polarisation, it reflects 58% across c and 55% along c, a contrast of 3 points.", "The absorption of a small sphere of it in water has no strong, clear peak between 0.5 and 5 eV, but rises to 63 μm² per μm³ by 5 eV. The sphere's plasmon needs ε₁ near −3.5 and a small ε₂.", "From 1.23 eV to 2.11 eV, ε₁ is negative for one polarisation and positive for another, and that is the widest of several such stretches. But to count as hyperbolic it has to be larger in size than ε₂ in both, and no such range is 0.05 eV wide. Within that stretch it comes nearest at 1.37 eV, where ε is 4.7 + 34i across c and −4.5 + 34i along c."]}, "run_times": {"this_property": ["Our DFT code, r²SCAN single point with independent-particle optics (5 atoms, 600 k-points, 33 empty bands): 2.8 min on 4 vCPUs (AMD EPYC)."]}}